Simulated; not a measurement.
{"formula": "UIrGe", "space_group": "Pnma", "property": "magnetic ground state among collinear orders", "method": {"name": "r²SCAN", "program": "dft", "known_error": "On compounds of Ce, Yb and the actinides in our tests, it told rightly whether a magnet has a net moment or is an antiferromagnet in 29 of 41, and gave moments to 30 of 43 that have no magnetic order."}, "notes": ["The moments are spins alone, and a site's is that within a sphere whose radius is about 0.4 of its atom's shortest bond.", "The values with spin–orbit coupling rest on a further run, with no atom moved and the spins started along c. All the others leave it out.", "A partly filled 5f shell has several states in r²SCAN, and a calculation can end in one that is up to 0.1 eV per atom above the lowest, with another gap and another ranking of the magnetic orders. In our tests, r²SCAN's volumes for metals with moments on uranium ran from 4% too small to 7% too large.", "The moments on uranium are the spins alone, without the orbital moment, which opposes the spin and is usually as large or larger. The real moments on uranium, and their order, may be quite different, and in many such metals they vanish.", "The fillings of the 5f orbitals in these states weren't compared, so some of the difference between them may not be a coupling of the spins.", "DFT can miss strong correlation in the 5f bands of uranium, so the real states at the Fermi level may be quite different.", "r²SCAN can give a metal moments that are too large, or that the real one lacks, and can choose the wrong order."], "caution": "Some of these results are doubtful; see the notes after them.", "structure": {"cell": {"a": 6.959, "b": 4.342, "c": 7.558}, "sites": [["U", "4c", 0.0116, 0.25, 0.2075], ["Ir", "4c", 0.2759, 0.25, 0.9118], ["Ge", "4c", 0.1803, 0.25, 0.584]], "relaxed_in": "r²SCAN", "starting_structure": "a calculated one from the Materials Project"}, "values": {"magnetic_order": "antiferromagnetic", "kind_of_order_is_decided_in_this_method": true, "net_moment_μB_per_formula_unit": 0.0, "site_moments_μB": {"U": [1.94, -1.94], "Ir": [0.03, -0.03]}, "with_spin_orbit": {"sizes_of_spin_moments_μB": {"U": 1.71}}, "without_it_on_the_same_k_points": {"sizes_of_spin_moments_μB": {"U": 1.94}}, "list_of_orders": [{"order": "the ground state's order (spins opposed in all of the U–U pairs at 3.51 Å and half at 3.83 Å)", "energy_meV_per_magnetic_atom": -43}, {"order": "spins opposed in half of the U–U pairs at 3.51 Å and half at 3.83 Å", "energy_meV_per_magnetic_atom": -40}, {"order": "spins opposed in all of the U–U pairs at 3.51 Å and all at 3.83 Å", "energy_meV_per_magnetic_atom": -40}, {"order": "spins opposed in half of the U–U pairs at 3.51 Å and none at 3.83 Å", "energy_meV_per_magnetic_atom": -25}, {"order": "parallel spins", "energy_meV_per_magnetic_atom": 0}]}, "measured": ["The measured magnetic order is antiferromagnetic, with canted ferromagnetic chains that are coupled antiferromagnetically, by neutron diffraction, on a single crystal, at low temperature (quoted by Pospíšil et al., arXiv:1702.04856, 2017).", "The measured ordered moment of its U atoms is 0.36 μB (quoted by Pospíšil et al., arXiv:1807.08544, 2018). In U the orbital moment opposes the spin and is often the larger, so the measured moment can't be compared with a calculated spin, and any nearness of the two is chance.", "A real order can be non-collinear, or repeat over a longer distance than any of the few arrangements that are calculated.", "An ordered moment that is measured by neutrons includes the orbital part, and in an antiferromagnet is lowered by zero-point fluctuations of the spins, while a calculated one is the spin within a sphere."], "ground_state": {"method": "r²SCAN", "program": "dft", "energy_above_hull_meV_per_atom": 0}, "notes_on_the_results": {"notes": ["By their coarse meshes of k-points, the list's energies can be several meV off.", "Learned potentials relaxed some other structures of this formula and put them higher, and DFT didn't calculate them, so one may still be lower.", "Spins are opposed in all of the U–U pairs at 3.54 Å and in half at 3.82 Å. The spins form (210) layers 1.2 to 1.5 Å apart, two up and two down.", "This is the lowest state found from 11 collinear starts. The list's distances and energies, per U, are from rougher runs with fewer k-points, on the structure relaxed from parallel spins. With the two compared states relaxed and with the full k-points, this state lies 48 meV per U below parallel spins. The list leaves out further states, from −23 up.", "In its magnetic order, a distortion shifts atoms by up to 0.01 Å, which is averaged out in the structure that is given."]}}